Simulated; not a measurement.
{"formula": "EuAg2GeSe4", "space_group": "I222", "property": "effective masses", "method": {"name": "r²SCAN+rVV10 without spin–orbit coupling or phonons, as the bare bands' conductivity masses, averaged over each edge's carriers at 300 K", "program": "The DFT code and BoltzTraP2 26.3.1", "known_error": "We have no test on magnets, whose masses depend strongly on the functional."}, "notes": ["A carrier's mass is the harmonic mean over directions.", "The distance to the next band is the least at one k-point, among the states within 0.1 eV of the edge.", "Spin–orbit coupling on its heavy atoms can change the masses markedly.", "The moments are held in their order, which a real crystal may have lost at 300 K. Another order, even of nearly the same energy, can halve or double a heavy mass.", "r²SCAN+rVV10 puts europium's filled 4f states too high, so the holes here may be theirs where a real crystal's aren't.", "The remaining notes are on the crystal's structure and ground state.", "r²SCAN can make the volume of a compound of divalent Eu 5% too small.", "r²SCAN puts europium's filled 4f states too high, so the real gap may be much wider than r²SCAN's.", "r²SCAN+rVV10 can choose the wrong magnetic order, or give one to a crystal that really has none."], "caution": "Some of these results are doubtful; see the notes after them.", "structure": {"cell": {"a": 7.131, "b": 7.131, "c": 7.742}, "sites": [["Ag", "4i", 0, 0, 0.3098], ["Eu", "2b", 0.5, 0, 0], ["Ge", "2d", 0, 0.5, 0], ["Se", "8k", 0.1927, 0.3048, 0.8288]], "relaxed_in": "r²SCAN+rVV10", "starting_structure": "a calculated one from the Alexandria database"}, "values": {"electron_mass_mₑ": 0.4, "electron_masses_by_direction_mₑ": {"along a": 0.38, "along c": 0.38, "along b": 0.47}, "electron_density_of_states_mass_mₑ": 0.49, "effective_density_of_conduction_states_at_300_K_per_cm3": 8.7e+18, "distance_to_the_next_conduction_band_of_its_spin_eV": 0.02, "hole_mass_mₑ": 1.3, "hole_masses_by_direction_mₑ": {"along a": 0.95, "along b": 1.1, "along c": 2.5}, "hole_density_of_states_mass_mₑ": 0.85, "effective_density_of_valence_states_at_300_K_per_cm3": 2e+19, "distance_to_the_next_valence_band_of_its_spin_eV": 0.09}, "ground_state": {"method": "r²SCAN+rVV10", "program": "dft", "energy_above_hull_meV_per_atom": 6, "magnetic_order": "antiferromagnetic"}, "notes_on_the_results": {"notes": ["The gap of these bands, 0.15 eV, is well under HSE06's, 0.64, so their edges may be other states than the real ones, or have other shapes.", "The magnetic cell is twice as large as the crystal's primitive cell. That folds the bands, so the next band can be the same one, brought from another wavevector."]}, "run_times": {"this_property": ["r²SCAN+rVV10 single point with band energies, 6 runs (16 atoms, 96 k-points, spin-polarised): from 51 s (bands at 35 k-points) to 4.8 min (bands at 320 k-points) on 16 vCPUs (Intel Xeon), summing to 17 min.", "BoltzTraP2, band interpolation and Boltzmann transport (16 atoms, 20 bands, 351 irreducible k-points): 13 s on 4 vCPUs (AMD EPYC).", "Together these used 4.4 vCPU-hours."]}}